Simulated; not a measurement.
{"formula": "Fe2RhPt5", "space_group": "Pbam", "property": "plasma frequency and Fermi velocity", "method": {"name": "r²SCAN", "program": "The DFT code and BoltzTraP2 26.3.1", "known_error": "In our tests on 28 metals, its plasma frequencies missed the measured ones by 13% in the median and were mostly too high, most of all in the magnets Fe and FeSn, at 1.7 and 2.6 times the measured."}, "notes": ["BoltzTraP2 interpolated the bands from 7281 irreducible k-points. The sums over the Fermi surface are at 300 K, without spin–orbit coupling. The plasma frequency is Drude's, unscreened. All electrons are taken to have one mean free path λ, which isn't calculated. Correlations that make electrons heavier are left out.", "These are the figures of the magnetic order that is given, and can change much with that order.", "The remaining notes are on the crystal's structure and ground state.", "r²SCAN puts the magnetic metals Cr, Fe and Co too low in energy beside many of their compounds, so one that has been made can seem unstable, most of all where that element is among its competing phases.", "The magnetic orders were compared without spin–orbit coupling, which is strong on Rh, and can change which is lowest.", "r²SCAN can give a metal moments that are too large, or that the real one lacks, and can choose the wrong order."], "structure": {"cell": {"a": 5.483, "b": 10.976, "c": 3.857}, "sites": [["Fe", "4g", 0.2439, 0.1229, 0], ["Rh", "2b", 0, 0, 0.5], ["Pt", "2d", 0, 0.5, 0.5], ["Pt", "4g", 0.2499, 0.8766, 0], ["Pt", "4h", 0.0028, 0.7511, 0.5]], "relaxed_in": "r²SCAN", "starting_structure": "a calculated one from the Alexandria database"}, "values": {"plasma_frequency_eV": 5.38, "rms_fermi_velocity_1e5_m_per_s": 5.09, "resistivity_times_mean_free_path_1e-16_ohm_m2": 9.96, "lowest_plasma_frequency_eV": 5.24, "highest_plasma_frequency_eV": 5.49, "resistivity_times_mean_free_path_along_best_axis_1e-16_ohm_m2": 9.33, "resistivity_times_mean_free_path_along_worst_axis_1e-16_ohm_m2": 10.7, "spin_polarisation_of_current_percent": 34}, "ground_state": {"method": "r²SCAN", "program": "dft", "energy_above_hull_meV_per_atom": 1, "magnetic_order": "ferromagnetic"}, "notes_on_the_results": {"notes": ["The plasma frequency is 5.49 eV along c, 5.40 along a and 5.24 along b, with a root mean square of 5.38.", "The resistivity times λ is 9.33 × 10⁻¹⁶ Ω m² along c, 9.95 along a and 10.7 along b, with a harmonic mean of 9.96.", "The mean plasma frequency is 4.41 eV for the majority spin and 3.08 eV for the minority spin, which add in squares. In these sums the two spins have 0.33 and 0.29 states per eV and atom, with root-mean-square velocities of 5.68 and 4.29 × 10⁵ m/s. With one relaxation time, the current's spin polarisation is 34%, in favour of the majority spin."]}, "run_times": {"this_property": ["r²SCAN single point with band energies, 60 runs (16 atoms, 420 k-points, spin-polarised): from 30 s (bands at 64 k-points) to 2.1 min (bands at 160 k-points) on 16 vCPUs, summing to 62 min.", "BoltzTraP2, band interpolation and Boltzmann transport, 5 runs (16 atoms): from 8 s (26 bands, 64 irreducible k-points) to 73 s (29 bands, 2,699 irreducible k-points) on 4 vCPUs (AMD EPYC), summing to 2.3 min.", "BoltzTraP2, band interpolation and Boltzmann transport (16 atoms, 29 bands, 7,281 irreducible k-points): 3.4 min on 32 vCPUs (Intel Xeon).", "Together these used 19 vCPU-hours."]}}